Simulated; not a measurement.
{"formula": "Tl2MnCl5", "space_group": "Cm", "property": "effective masses", "method": {"name": "r²SCAN+U+rVV10 without spin–orbit coupling or phonons, as the bare bands' conductivity masses, averaged over each edge's carriers at 300 K", "program": "The DFT code and BoltzTraP2 26.3.1", "known_error": "We have no test on magnets, whose masses depend strongly on the functional and the U."}, "notes": ["A carrier's mass is the harmonic mean over directions.", "The distance to the next band is the least at one k-point, among the states within 0.1 eV of the edge.", "A density-of-states mass is that of one band with both spins which would hold as many carriers.", "The moments are held in their order, which a real crystal may have lost at 300 K. Another order, even of nearly the same energy, can halve or double a heavy mass.", "Values are capped at 50 mₑ. A heavier mass is only rough, and the interpolation's noise can make it far too light.", "These masses can depend strongly on the U, and with the same U two codes differed by a quarter in one of our tests. Real carriers in such a crystal may hop as small polarons, which are left out.", "Coordinates of k are in the reciprocal axes of the conventional cell.", "The remaining notes are on the crystal's structure and ground state.", "In our tests on five chlorides and bromides, the gap in r²SCAN with a U was up to 1.5 eV too narrow.", "r²SCAN+U+rVV10 can choose the wrong magnetic order, or give one to a crystal that really has none."], "caution": "Some of these results are doubtful; see the notes after them.", "structure": {"cell": {"a": 11.389, "b": 6.974, "c": 7.134, "beta": 126.77}, "sites": [["Tl", "2a", 0, 0, 0], ["Tl", "2a", 0.4974, 0, 0.4594], ["Mn", "2a", 0.2282, 0, 0.702], ["Cl", "2a", 0.9729, 0, 0.4181], ["Cl", "4b", 0.2458, 0.2305, 0.9476], ["Cl", "4b", 0.2828, 0.2299, 0.5347]], "relaxed_in": "r²SCAN+U+rVV10 (U = 1.7 eV on Mn)", "starting_structure": "a calculated one from the Alexandria database"}, "values": {"electron_mass_mₑ": 2.8, "electron_masses_by_direction_mₑ": {"along b": 1.6, "along c": 2.1, "normal to the bc plane": "over 50"}, "electron_density_of_states_mass_mₑ": 3.9, "effective_density_of_conduction_states_at_300_K_per_cm3": 1.9e+20, "conduction_bottom_at": "zone-boundary point k = (0.5, 0.5, −0.5)", "distance_to_the_next_conduction_band_of_its_spin_eV": 2.99, "distance_to_the_conduction_bottom_of_the_other_spin_eV": 2.28, "hole_mass_mₑ": 2.5, "hole_masses_by_direction_mₑ": {"at 16° from the normal to the ab plane": 1.4, "along b": 3.2, "at 16° from a": 6.4}, "hole_density_of_states_mass_mₑ": 1.9, "effective_density_of_valence_states_at_300_K_per_cm3": 6.5e+19, "valence_top_at": "Γ", "distance_to_the_next_valence_band_of_its_spin_eV": 0.46, "distance_to_the_valence_top_of_the_other_spin_eV": 0.58}, "ground_state": {"method": "r²SCAN+U+rVV10", "program": "dft", "energy_above_hull_meV_per_atom": 81, "magnetic_order": "ferromagnetic"}, "notes_on_the_results": {"notes": ["Electrons, whose edge lies at the zone-boundary point k = (0.5, 0.5, −0.5): 1.65 mₑ along b, 2.12 along c and 740 normal to the bc plane, with a harmonic mean of 2.78. Their density-of-states mass, that of one band with both spins which would hold as many carriers as all their valleys do, is 3.87 mₑ. At the edge's own wavevector, the next band of its spin lies 3.00 eV higher. Among the states within 0.1 eV of the edge, that vertical distance falls to about 2.99 eV. The other spin's edge lies about 2.28 eV higher.", "The gap of these bands, 0.90 eV, is well under HSE06's, 1.91, but HSE06 can overstate the gaps of such compounds, so either may be the nearer.", "The remaining notes are on the crystal's structure and ground state.", "The crystal's relaxation began in space group I4mm with 8 atoms in the primitive cell, and didn't keep that symmetry."]}, "run_times": {"this_property": ["r²SCAN+U+rVV10 single point with band energies, 6 runs (8 atoms, 192 k-points, spin-polarised): from 15 s (bands at 1 k-point) to 76 s (bands at 295 k-points) on 16 vCPUs (Intel Xeon), summing to 5.0 min.", "BoltzTraP2, band interpolation and Boltzmann transport (8 atoms, 2 bands, 585 irreducible k-points): 6 s on 4 vCPUs (AMD EPYC).", "Together these used 81 vCPU-minutes."]}}